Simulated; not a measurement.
{"formula": "Ca2RhP", "space_group": "Amm2", "property": "relaxed structure and formation energy", "method": {"name": "r²SCAN", "program": "dft", "known_error": "On compounds other than oxides and halides in our tests, it missed measured formation enthalpies by 0.06 eV per atom and volumes by 1.6% on average. Its competing phases and elements may have used any of our builds. Put on one zero, their energies agreed within 0.13 meV per atom in nine of ten, but about one magnetic run in fifty ended in another state."}, "notes": ["A learned potential took the relaxation's first steps, and DFT finished it. No distortion of lower symmetry was looked for, except any that an order of spins or orbitals brings, so the crystal may be unstable against one.", "The hull is built from a list of measured and predicted phases of these elements, in the same method. Most of those were relaxed by a learned potential and then loosely by DFT, which in a few left the potential's cell as it was.", "In our tests the cohesive energies of 22 transition metals missed by 0.4 eV per atom on average, and a compound carries its elements' errors in proportion.", "The states at the Fermi level are averaged over about 0.1 eV.", "A label such as Ca1 counts that element's sites, in the structure's order.", "The formation energy is relative to fcc Ca, fcc Rh and black P (measured enthalpies usually start from red P or else from white P, which lies higher).", "Our list of phases has no other structure of this formula, so none was compared."], "structure": {"cell": {"a": 4.39, "b": 4.425, "c": 9.4}, "sites": [["Ca", "2a", 0, 0, 0], ["Ca", "2b", 0.5, 0, 0.2957], ["Rh", "2a", 0, 0, 0.6881], ["P", "2b", 0.5, 0, 0.6079]], "relaxed_in": "r²SCAN", "before_relaxation": {"source": "a calculated one from the Alexandria database", "space_group": "Amm2", "cell": {"a": 4.204, "b": 4.409, "c": 9.856}, "sites": [["Ca", "2a", 0, 0, 0], ["Ca", "2b", 0.5, 0, 0.2891], ["Rh", "2a", 0, 0, 0.6961], ["P", "2b", 0.5, 0, 0.5925]]}}, "values": {"formation_energy_eV_per_atom": -0.932, "energy_above_hull_meV_per_atom": 69, "cohesive_energy_eV_per_atom": 4.18, "band_gap_eV": 0.0, "states_at_fermi_level_per_eV_per_atom": 0.29, "unenhanced_sommerfeld_coefficient_mJ_per_K2_per_mol_of_atoms": 0.68, "density_g_per_cm3": 3.89, "volume_Å3_per_atom": 22.82, "magnetic_order": "none", "dimensions_of_bonding": 3, "is_polar": true, "nearest_neighbours_Å": {"Rh–P": 2.32, "Ca–P": 2.83, "Ca–Rh": 2.83}, "neighbours": {"Ca1": "3 Rh (2 at 2.83 and 1 at 2.93 Å), 4 P at 3.28 Å and 6 Ca (2 at 3.54 and 4 at 3.66 Å)", "Ca2": "3 P (2 at 2.83 and 1 at 2.93 Å), 4 Rh at 3.28 Å and 6 Ca (2 at 3.54 and 4 at 3.66 Å)", "Rh": "2 P at 2.32 Å (142° apart) and 3 Ca (2 at 2.83 and 1 at 2.93 Å)", "P": "2 Rh at 2.32 Å (142° apart) and 7 Ca (2 at 2.83, 1 at 2.93 and 4 at 3.28 Å)"}, "lowest_mixture_of_other_formulas": [{"formula": "Ca3P2", "space_group": "C2/m", "share_of_atoms": 0.625, "formation_energy_eV_per_atom": -1.334, "structure_is_from": "OQMD"}, {"formula": "CaRh2", "space_group": "P6_3/mmc", "share_of_atoms": 0.375, "formation_energy_eV_per_atom": -0.448, "structure_is_by_analogy": true}], "energy_above_that_mixture_meV_per_atom": 69}, "notes_on_the_results": {"notes": ["Through its 4 P, Ca1 shares edges with 6 Ca, and corners with 12 Ca (Ca–P–Ca 72 to 144°). Through its 3 P, Ca2 shares edges with 2 Ca, and corners with 14 Ca (Ca–P–Ca 72 to 136°). That count leaves out Rh.", "No lower state came from starting with parallel or opposed spins.", "It has no gap, as the valence and conduction bands overlap, by at least 0.57 eV."]}, "run_times": {"relaxation_and_ground_state": ["The learned potential PET-MAD, first guess at the structure, which DFT may not use (4 atoms): 15 s on 4 vCPUs (AMD EPYC).", "r²SCAN single point, 11 runs: from 7 s (4 atoms, 360 k-points, light settings) to 21 s (8 atoms, 192 k-points, spin-polarised, light settings) on 4 vCPUs (AMD EPYC), summing to 2.1 min.", "r²SCAN relaxation (4 atoms, 420 k-points, 8 steps): 20 s on 4 vCPUs (AMD EPYC).", "r²SCAN relaxation (4 atoms, 2,304 k-points, 5 steps): 18 s on 16 vCPUs (AMD EPYC).", "r²SCAN single point with band energies, 3 runs (4 atoms, 504 k-points): from 10 s (bands at 25 k-points) to 18 s (bands at 370 k-points) on 4 vCPUs (AMD EPYC), summing to 38 s.", "r²SCAN single point with band energies (4 atoms, 504 k-points, bands at 1,286 k-points): 15 s on 16 vCPUs (AMD EPYC).", "Together these used 22 vCPU-minutes."]}}